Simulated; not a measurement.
{"formula": "KSr2AcSe4", "space_group": "P2/m", "property": "electric field gradients and quadrupole couplings", "method": {"name": "r²SCAN+rVV10", "program": "dft", "known_error": "In our tests on 74 crystals, 83 quadrupole couplings of various elements lay typically 10% from the measured ones, and within 25% four times in five, though small ones can be far off."}, "notes": ["The gradients are for atoms at rest. Vzz is the tensor's principal value of largest size. A coupling is the size of eQVzz/h, for the isotope's tabulated quadrupole moment Q (Stone, IAEA, INDC(NDS)-0833, 2021). A site's number counts its element's sites in the structure's order.", "We haven't compared a gradient at Ac with measurement, so the known error doesn't cover it.", "The values leave out spin–orbit coupling.", "The remaining notes are on the crystal's structure and ground state.", "The gap in r²SCAN+rVV10 is typically 20 to 30% too narrow, by our tests.", "With spin–orbit coupling a gap in r²SCAN+rVV10 is usually too narrow, so it needn't be nearer the real one than the gap without."], "caution": "Some of these results are doubtful; see the notes after them.", "structure": {"cell": {"a": 7.709, "b": 4.484, "c": 7.722, "beta": 108.71}, "sites": [["K", "1a", 0, 0, 0], ["Sr", "1e", 0.5, 0.5, 0], ["Sr", "1g", 0.5, 0, 0.5], ["Ac", "1f", 0, 0.5, 0.5], ["Se", "2m", 0.2511, 0, 0.743], ["Se", "2n", 0.2599, 0.5, 0.2654]], "relaxed_in": "r²SCAN+rVV10", "starting_structure": "a calculated one from the Alexandria database"}, "values": {"sites": {"K": {"Vzz_1e21_V_per_m2": -0.27, "asymmetry": 0.2, "Vzz_axis": "at 76° to its shortest bond (to Se)", "isotope": "39K", "quadrupole_coupling_size_MHz": 0.393, "highest_NQR_line_MHz": 0.198}, "Sr1": {"Vzz_1e21_V_per_m2": -2.24, "asymmetry": 0.12, "isotope": "87Sr", "quadrupole_coupling_size_MHz": 16.5, "highest_NQR_line_MHz": 2.75}, "Sr2": {"Vzz_1e21_V_per_m2": 1.32, "asymmetry": 0.89, "isotope": "87Sr", "quadrupole_coupling_size_MHz": 9.74, "highest_NQR_line_MHz": 1.51}, "Ac": {"Vzz_1e21_V_per_m2": -12.0, "asymmetry": 0.17}, "Se1": {"Vzz_1e21_V_per_m2": -5.45, "asymmetry": 0.11}, "Se2": {"Vzz_1e21_V_per_m2": 3.02, "asymmetry": 0.22}}}, "ground_state": {"method": "r²SCAN+rVV10", "program": "dft", "energy_above_hull_meV_per_atom": 38, "magnetic_order": "none"}, "notes_on_the_results": {"notes": ["Where the asymmetry is near 1, Vzz's sign and axis say little."]}, "run_times": {"this_property": ["r²SCAN+rVV10 single point with electric field gradients (8 atoms, 144 k-points): 45 s on 4 vCPUs (Intel Xeon)."]}}